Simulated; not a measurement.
{"formula": "Sb", "space_group": "R-3m", "property": "the elastic constants, and the bulk, shear and Young's moduli", "method": {"name": "small strains, starting from the crystal as relaxed in r²SCAN+rVV10", "program": "our DFT code", "run_in": "r²SCAN+rVV10", "as_run": ["Our DFT code strained the relaxed crystal, in r²SCAN+rVV10."], "by_quantity": ["bulk modulus: r²SCAN+rVV10, Hill's mean"], "in_general": "The cell is strained slightly along each independent direction, its atoms are relaxed, and the elastic constants are read from the stresses, in the ground state's own method and magnetic order. The moduli are Hill's means for a dense polycrystal at 0 K. They say how a perfect crystal gives at first, and nothing of when it yields or breaks. Our DFT code, VASP or ABINIT gives the forces and stresses, and our own scripts fit the constants to them. Outside our DFT code they also relax the atoms, and they correct VASP's stress for its cutoff."}, "notes": ["Our DFT code strained the relaxed crystal, in r²SCAN+rVV10."], "caution": "Some of these results are doubtful; see the notes after them.", "values": {"bulk_modulus_in_GPa": 40, "shear_modulus_in_GPa": 29, "Young's_modulus_in_GPa": 70}, "structure": {"cell": {"a": 4.328, "c": 11.342}, "sites": [["Sb", "6c", 0, 0, 0.2333]], "relaxed_in": "r²SCAN+rVV10", "starting_structure": "a measured one from the Crystallography Open Database"}, "notes_on_the_results": {"notes": ["Elastic constants in GPa (atoms relaxed under strains of about 2%, x along a and y in the plane of a and b): C₁₁ = 104, C₁₂ = 25.8, C₁₃ = 23.2, C₃₃ = 42.5, C₄₄ = 38.4, C₁₄ = −23.2.", "A polycrystal, by Hill's mean: bulk modulus 40.1 GPa, shear modulus 28.9 GPa, Young's modulus 69.9 GPa, Poisson's ratio 0.21. The crystal is so anisotropic that the mean is only a rough guide, since Reuss's and Voigt's bounds put the shear modulus between 22.7 and 35.1 GPa."]}, "run_times": {"this_calculation": ["Our DFT code, r²SCAN+rVV10 relaxation in a fixed cell for the elastic constants, 4 runs (2 atoms, 19×19×19 k-mesh): from 36 s to 37 s (both of those: 5 steps) on 16 vCPUs (AMD EPYC), summing to 2.5 min."]}}